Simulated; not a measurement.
{"formula": "MgPt", "space_group": "P4/mmm", "property": "relaxed structure and formation energy", "method": {"name": "r²SCAN", "program": "our DFT code", "known_error": "On alloys and other crystals with few anions or none in our tests, it missed measured formation enthalpies by 0.05 eV per atom and volumes by 1.5% on average. Its competing phases and elements may have used any of our builds. Put on one zero, their energies agreed within 0.13 meV per atom in nine of ten, but about one magnetic run in fifty ended in another state."}, "notes": ["A learned potential took the relaxation's first steps, and DFT finished it. No distortion of lower symmetry was looked for, except any that an order of spins or orbitals brings, so the crystal may be unstable against one.", "The values with spin–orbit coupling rest on a further run, with no atom moved. All the others leave it out. In our tests on six compounds, our DFT code and VASP differed by 0.01 eV per atom on average in the coupling's effect on the formation energy.", "The hull is built from a list of measured and predicted phases of these elements, in the same method. Most of those were relaxed by a learned potential and then loosely by DFT, which in a few left the potential's cell as it was.", "In our tests the cohesive energies of 22 transition metals missed by 0.4 eV per atom on average, and a compound carries its elements' errors in proportion.", "The states at the Fermi level are averaged over about 0.1 eV.", "The formation energy is relative to hcp Mg and fcc Pt."], "values": {"formation_energy_eV_per_atom": -0.913, "energy_above_hull_meV_per_atom": 0, "cohesive_energy_eV_per_atom": 4.61, "band_gap_eV": 0.0, "states_at_fermi_level_per_eV_per_atom": 0.2, "unenhanced_sommerfeld_coefficient_mJ_per_K2_per_mol_of_atoms": 0.46, "density_g_per_cm3": 11.79, "volume_Å3_per_atom": 15.45, "magnetic_order": "none", "formation_energy_with_spin_orbit_eV_per_atom": -0.873, "band_gap_with_spin_orbit_eV": 0.0, "states_at_fermi_level_with_spin_orbit_per_eV_per_atom": 0.21, "dimensions_of_bonding": 3, "is_polar": false, "nearest_neighbours_Å": {"Mg–Pt": 2.73}, "neighbours": {"Mg": "8 Pt at 2.73 Å and 4 Mg at 2.97 Å [cuboctahedron]", "Pt": "8 Mg at 2.73 Å and 4 Pt at 2.97 Å [cuboctahedron]"}, "lowest_mixture_of_other_formulas": [{"formula": "Mg6Pt5", "space_group": "Cmmm", "share_of_atoms": 0.733, "formation_energy_eV_per_atom": -0.83, "structure_is_from": "Alexandria"}, {"formula": "Mg3Pt5", "space_group": "Cmmm", "share_of_atoms": 0.267, "formation_energy_eV_per_atom": -0.768, "structure_is_from": "Alexandria"}], "energy_above_that_mixture_meV_per_atom": -99}, "measured": ["Measured on MgPt (P213): formation enthalpy -157 kJ/mol (give or take 0.022, at 298 K, by solution calorimetry).", "Measured on MgPt (P213): formation enthalpy -157 kJ/mol, or -0.816 eV per atom (give or take 0.022, at 298 K, by solution calorimetry)."], "structure": {"cell": {"a": 2.975, "c": 3.492}, "sites": [["Mg", "1a", 0, 0, 0], ["Pt", "1d", 0.5, 0.5, 0.5]], "relaxed_in": "r²SCAN", "before_relaxation": {"source": "a calculated one from the Open Quantum Materials Database", "space_group": "P4/mmm", "cell": {"a": 2.944, "c": 3.592}, "sites": [["Mg", "1a", 0, 0, 0], ["Pt", "1d", 0.5, 0.5, 0.5]]}}, "notes_on_the_results": {"notes": ["Another structure of this formula, one built by analogy with a form of MgPd, in space group Pm-3m, lies 31 meV per atom above the crystal.", "The relaxed crystal is itself among the listed phases, one built by analogy with a form of PtZn.", "No lower state came from starting with parallel spins."]}, "run_times": {"relaxation_and_ground_state": ["The learned potential PET-MAD, first guess at the structure, which DFT may not use (2 atoms): 12 s on 4 vCPUs (Intel Xeon).", "Our DFT code, r²SCAN single point, 4 runs (2 atoms): from 5 s (288 k-points, spin-polarised) to 7 s (1,600 k-points, spin-polarised, light settings) on 4 vCPUs (AMD EPYC), summing to 23 s.", "Our DFT code, r²SCAN relaxation, 2 runs (2 atoms, 6 steps): 13 s (2,880 k-points) and 19 s (6,292 k-points) on 4 vCPUs (AMD EPYC).", "Our DFT code, r²SCAN single point with band energies (2 atoms, 1,372 k-points, bands at 559 k-points): 10 s on 4 vCPUs (AMD EPYC).", "Our DFT code, r²SCAN single point with density of states (2 atoms, 5,324 k-points): 16 s on 4 vCPUs (AMD EPYC).", "Our DFT code, r²SCAN+SOC single point with density of states (2 atoms, 5,324 k-points): 12 s on 16 vCPUs (AMD EPYC).", "Together these used 9.4 vCPU-minutes."]}}